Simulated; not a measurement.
{"reaction": "[Ta(C₄H₃O₆)(OH)₃]⁻ + H₂O ⇌ [Ta(C₄H₃O₆)(OH)₄]²⁻ + H⁺", "what": "Loss of a proton from Ta(V) with 1 × L-tartrate, at a net charge of −1", "ligand": {"name": "L-tartrate", "as_a_neutral_molecule": "C₄H₆O₆", "SMILES_without_its_movable_protons,_and_with_its_donors_numbered": "[O-:2]C(=[O:3])[C@H]([O-:1])[C@@H]([O-:6])C([O-:4])=[O:5]"}, "about": "An equilibrium in water at 25 °C and infinite dilution, of the sort that decides what wet etches, cleans and polishes dissolve and keep in solution. A complex here has one central atom, and is given in its lowest form found, with whatever number of bound waters that has. Ions and ligands are crossed to fill series, so many of these species would really precipitate, polymerise or react further, or form too slowly to be seen, and none of that is considered.", "series": ["Loss of a proton from M(V) with 1 × L-tartrate, at a net charge of −1", "Loss of a proton from Ta(V) with 1 × L, at a net charge of −1", "Loss of a proton from Ta(V) with n × L-tartrate, at a net charge of −1", "Loss of a proton from Ta(V) with 1 × L-tartrate, at a net charge of q"], "method": {"solvent": "There are two models of the water, both inside a continuum. The fuller one gives each solute 12 explicit outer waters, beyond any that are bound to its centre. The other has no outer waters. The continuum has no hydrogen bonds, and hydrates small or highly charged ions too weakly, so without outer waters a reaction that neutralises charge is often too favourable by many powers of ten.", "structures": "The learned potential OrbMol-v2, with a cheap continuum and corrections from DFT, searched the number of bound waters, the donors, the protons' places, the shape and the conformation. The lowest forms were then relaxed in B3LYP-D4 by PySCF, in C-PCM water with SMD's radii, with def2-SVP on H to F, def2-TZVP on heavier atoms (less the main groups' f functions), and diffuse functions on N, chalcogens and halogens. They were ranked by their free energy in ωB97M-V, the main method, less 8 kJ/mol for each bound water, which is our estimate of its gain from outer waters. The lowest was given outer waters, as were any close second and any likely form with one or two more bound waters, which may last only among outer ones. The lowest of those was then taken, by that method and the potential's vibrations, or by DFT's own where those were in doubt. It's used in every method. The model with no outer waters uses the form from which that cluster was begun, which needn't be its own lowest. Except under its clusters, a species is described below as it is with no outer waters.", "outer_waters": "The learned potential searched about 250 arrangements of the outer waters on that form, and B3LYP-D4 relaxed the whole of the likeliest cluster in which the solute keeps its protons and ligands. Its vibrations are from one-sided differences of DFT's forces, less the potential's estimate of their anharmonic error. A solute X has the chemical potential of X(H₂O)₁₂, less that of (H₂O)₁₂ at a twelfth of the liquid's concentration. One minimum so stands for the liquid's many arrangements. Bound waters may come off as it relaxes, which leaves more than 12 outer ones, and those further ones are subtracted at water's own chemical potential. The solute's conformation isn't searched again among the waters, so it may keep an inner hydrogen bond that they would really open. A free ligand, or an ion with only water's ligands, usually has the mean of two or three independent searches. Any CCSD(T) value with outer waters is ωB97M-V's, plus what CCSD(T) changes in the reaction without them, in which each proton is for this counted as H₃O⁺ less H₂O. There is none if a species has another form among the waters.", "free_energies": "All methods share the terms for nuclear motion: a rigid rotor with B3LYP-D4's unscaled harmonic vibrations, from differences of its forces, with Grimme's free-rotor entropy for modes under about 100 cm⁻¹. Small imaginary wavenumbers, which waters' nearly free turns often give, count as real. The terms include the spin's multiplicity and the symmetry number, which for a complex and its clusters is that of its donors on the nearest ideal polyhedron, halved if it's chiral and its ligand isn't. A linear complex has the whole molecule's, if that is larger. Other forms, conformers and orbital degeneracy aren't counted. Solutes are at 1 mol/L, and water is the pure liquid.", "stand_ins": "So it searched again, with a closed-shell element standing in for the centre, for the forms and outer waters of [Ta(C₄H₃O₆)(OH)₃]⁻, and for the forms and outer waters of [Ta(C₄H₃O₆)(OH)₄]²⁻. DFT relaxed both results with the real element, and the second was taken if it was clearly lower or a new form.", "energies": "Final energies are single points by PySCF, in the def2-TZVPD basis with density fitting, in SMD's continuum of water at 25 °C, with SMD18's radii for Br and I and at least 2 Å for each metal. Elements past Kr have def2's scalar-relativistic core potentials, and there is no other relativity, no spin–orbit coupling and no counterpoise correction. The second continuum is C-PCM, with 1.2 times the van der Waals radii (1.32 Å for H, and at least 2.4 Å for metals) and no surface tensions. The values in a vacuum are on the same structures. There most ions with two or more negative charges don't bind their last electrons, which only the basis holds in. CCSD(T) is a composite estimate of its basis limit in a vacuum, with ωB97M-V's solvation energy added: Hartree–Fock in quadruple zeta, MP2's correlation extrapolated from triple and quadruple zeta (both by PySCF), and Psi4's DLPNO-CCSD(T) less its local MP2 in triple zeta, with its normal cut-offs, but for a tight one on pairs and looser ones on triples. The bases are jun-cc-pV(n+d)Z for H, B to F and Al to Cl, cc-pwCVnZ for the d block, and aug-cc-pwCVnZ less its highest diffuse shell for the heavier p block, with core potentials from Cu on. The d block's outer cores and the heavier p block's d shells are correlated, and other cores are frozen. On 14 small reactions of ours, the local approximation was 0.014 eV (0.6% of their mean size) from canonical CCSD(T) on average, and at most 0.04 eV (3%), and bound every complex a little too weakly. The local approximation can err more for a metal's oxo ions than for other species. On seven such reactions it was within 0.04 eV of canonical CCSD(T) for four, and off by 1.0, 2.2 and 2.3 powers of ten for the rest, the last being for HMnO₄'s pKa with no outer waters, which it puts at −2.0 against the canonical −4.3 (about 50% off).", "water": "With outer waters, a water molecule's chemical potential is the step from (H₂O)₁₂ to (H₂O)₁₃, by the means of about 16 searches of each. Without them, it's that of one molecule in the continuum, at 55.34 mol/L.", "protons": "With outer waters, the proton's chemical potential is calculated, as the step from (H₂O)₁₂ to H⁺(H₂O)₁₂. Without them it isn't calculated: its hydration free energy is −1112.5 kJ/mol, which Tissandier and colleagues derived from measurements (as given by Kelly, Cramer and Truhlar, J. Phys. Chem. B 111, 408).", "properties": "Charges, spins and Wiberg's bond orders are of ωB97M-V's orbitals in SMD, in intrinsic atomic orbitals that are built on the free atoms' Hartree–Fock orbitals. The frontier levels are that calculation's too, where the lowest empty one is often a diffuse state, and the dipole is about the centre of mass.", "tests": "Of 464 species that were searched again with twice the starts, 13 came out over 14 kJ/mol lower with outer waters, which is 2.5 powers of ten in a constant, and 13 as much higher. The largest fall was 25 kJ/mol. Of 925 searches of outer waters on ions that had several, 1 ended over 25 kJ/mol above their middle one, or the lower of two. Such a stray is left out, but wouldn't be noticed in a complex with a ligand, which nearly always has only one. In 189 reactions with no outer waters, ωB97M-V/def2-QZVPPD was 2.9 kJ/mol from the main method on average (4.2% of their free energies' mean size). In 189 reactions with no outer waters, ωB97M-V by Psi4 was 0.9 kJ/mol from the main method on average (1.3% of their free energies' mean size).", "runs": "The runs below include those on rival forms, whose warnings needn't apply to the forms that are used."}, "results": [{"model": "with 12 outer waters", "equation": "[Ta(C₄H₃O₆)(OH)₃]⁻ + H₂O ⇌ [Ta(C₄H₃O₆)(OH)₄]²⁻ + H⁺", "known_error": "Against 183 pKa values of complexes and oxoacids that were measured, or follow from measured constants, ωB97M-V's values with 12 outer waters were 1.6 powers of ten off on average (26% of their mean size), with a mean error of −0.3. The other methods' average misses were: PBE0-D3(BJ) 2.2, r²SCAN-D4 2.6, CCSD(T) 2.1 (on 81). Between like-charged cases that differ only in the ion or the ligand, the 1548 changes were off by 55% of their measured mean size, and 90% of the 1221 of a power of ten or more had the right sign. Within one oxidation state, the 563 changes were off by 80% of their measured mean size, and 85% of the 362 of a power of ten or more had the right sign. The check of ωB97M-V, whose marks were 2 powers of ten, 50% and 85%, was missed. For the 29 with this case's charges, the mean error was +0.0, with a standard deviation of 1.6. For the 9 with this ligand, the mean error was −1.7, with a standard deviation of 3.1. Too few have this ion to give an error for those.", "scatter": "Independent searches of one solute's outer waters scatter by about 6 kJ/mol, which here is a standard deviation of about 1.4 in the value.", "pKa": {"ωB97M-V": 7.8, "PBE0-D3(BJ)": 8.1, "r²SCAN-D4": 7.5, "CCSD(T)": 9.1}, "agreement": "The 4 methods agree in sign, and span 1.6, or 21% of ωB97M-V's value. They share the structures and the model of the water, whose errors aren't in that spread."}, {"model": "with no outer waters", "equation": "[Ta(C₄H₃O₆)(OH)₃]⁻ + H₂O ⇌ [Ta(C₄H₃O₆)(OH)₄]²⁻ + H⁺", "known_error": "Against 184 pKa values of complexes and oxoacids that were measured, or follow from measured constants, ωB97M-V's values with no outer waters were 3.7 powers of ten off on average (61% of their mean size), with a mean error of −1.6. The other methods' average misses were: PBE0-D3(BJ) 3.7, r²SCAN-D4 3.6, LC-ωPBE-D3(BJ) 3.8, CCSD(T) 4.3 (on 98). Between like-charged cases that differ only in the ion or the ligand, the 1583 changes were off by 91% of their measured mean size, and 87% of the 1256 of a power of ten or more had the right sign. Within one oxidation state, the 564 changes were off by 118% of their measured mean size, and 85% of the 363 of a power of ten or more had the right sign. The check of ωB97M-V, whose marks were 2 powers of ten, 50% and 85%, was missed. For the 29 with this case's charges, the mean error was +2.8, with a standard deviation of 2.9. For the 9 with this ligand, the mean error was −3.4, with a standard deviation of 1.5. Too few have this ion to give an error for those.", "pKa": {"ωB97M-V": 8.1, "PBE0-D3(BJ)": 10.8, "r²SCAN-D4": 9.2, "LC-ωPBE-D3(BJ)": 11.2, "CCSD(T)": 11.0}, "agreement": "The 5 methods agree in sign, and span 3.1, or 38% of ωB97M-V's value. They share the structures and the model of the water, whose errors aren't in that spread.", "in_another_continuum": {"ωB97M-V in C-PCM": 9.7}}], "free_energy's_parts_kJ_per_mol": {"ωB97M-V energy in a vacuum": 1642.9, "ωB97M-V SMD solvation": -464.3, "the protons' cited hydration": -1112.5, "B3LYP-D4 nuclear motion, with spin and symmetry": -19.7, "total with no outer waters": 46.4, "ωB97M-V change to the model with outer waters": -1.6, "total with 12 outer waters": 44.8}, "species": [{"species": "[Ta(C₄H₃O₆)(OH)₃]⁻", "spin": "singlet", "coordination_number": 6, "shape": "distorted octahedral", "opposite_each_other": ["OH and alcohol O of C₄H₃O₆", "OH and carboxyl O of C₄H₃O₆", "OH and carboxyl O of C₄H₃O₆"], "bonds_to_the_centre": [{"donor": "alcohol O of C₄H₃O₆", "B3LYP-D4_lengths_Å": [1.977], "ωB97M-V_bond_orders": [0.77]}, {"donor": "carboxyl O of C₄H₃O₆", "B3LYP-D4_lengths_Å": [2.149, 2.162], "ωB97M-V_bond_orders": [0.45, 0.41]}, {"donor": "OH", "B3LYP-D4_lengths_Å": [1.924, 1.932, 1.933], "ωB97M-V_bond_orders": [0.94, 0.92, 0.91]}], "ωB97M-V_charges_e": {"Ta": 1.99, "C₄H₃O₆": -1.85, "OH, on average": -0.38}, "the_ligands'_movable_protons_are_on": {"alcohol O": 1}, "most_positive_proton": {"on": "O", "ωB97M-V_charge_e": 0.421, "B3LYP-D4_bond_length_Å": 0.969}, "ωB97M-V_levels_eV": {"highest filled": -9.784, "lowest empty": 0.798}, "ωB97M-V_dipole_D": 8.77, "ωB97M-V_SMD_solvation_energy_kJ_per_mol": -271.0, "CCSD_T1_diagnostic": 0.0182, "B3LYP-D4_zero_point_energy_kJ_per_mol": 310.1, "symmetry_number": 1, "searched": {"relaxations by the learned potential": 1584, "constitutions ranked by DFT": 162, "forms that DFT began to relax": 32}, "other_forms": [{"form": "[Ta(C₄H₄O₆)(OH)₄]⁻", "spin": "singlet", "shape": "octahedral", "donors": {"carboxyl O of C₄H₄O₆": 1, "alcohol O of C₄H₄O₆": 1, "OH": 4}, "the_ligands'_movable_protons_are_on": {"alcohol O": 1, "carboxyl O": 1}, "free_energy_above_it_with_no_outer_waters_kJ_per_mol": {"ωB97M-V": 19.4, "PBE0-D3(BJ)": 18.9, "r²SCAN-D4": 16.7, "LC-ωPBE-D3(BJ)": 21.3}}, {"form": "[Ta(C₄H₃O₆)(OH)₃(H₂O)]⁻", "spin": "singlet", "shape": "octahedral", "donors": {"carboxyl O of C₄H₃O₆": 1, "alcohol O of C₄H₃O₆": 1, "OH": 3, "H₂O": 1}, "the_ligands'_movable_protons_are_on": {"alcohol O": 1}, "free_energy_above_it_with_no_outer_waters_kJ_per_mol": {"ωB97M-V": 21.2, "PBE0-D3(BJ)": 17.6, "r²SCAN-D4": 15.6, "LC-ωPBE-D3(BJ)": 22.7}}], "B3LYP-D4_harmonic_wavenumbers_cm⁻¹": "58 69 87 120 128 154 177 188 207 216 228 256 262 277 285 293 304 341 377 395 432 441 483 511 532 555 576 631 636 647 672 744 768 865 878 971 1046 1115 1135 1189 1289 1302 1313 1317 1374 1431 1651 1693 3007 3085 3680 3807 3814 3822", "B3LYP-D4_atoms_Å": "Ta 0.000 0.000 0.000; O 1.958 0.118 -0.879; C 2.665 1.183 -0.636; O 3.795 1.387 -1.072; C 1.903 2.194 0.236; O 0.917 1.481 0.934; C 1.199 3.268 -0.628; O 2.135 4.155 -1.192; C 0.289 2.667 -1.715; O -0.337 1.575 -1.443; O 0.183 3.273 -2.786; H 2.599 2.699 0.923; H 0.520 3.803 0.065; O 0.392 -1.285 1.376; O -1.826 0.336 0.538; O -0.284 -1.278 -1.420; H 1.797 4.394 -2.075; H 0.742 -1.087 2.258; H -2.390 1.052 0.210; H 0.288 -1.459 -2.180", "forms_compared_with_outer_waters": {"about": "Each is from its own search, and as DFT left it. Their free energies are by ωB97M-V and the learned potential's vibrations, and are unsure by about 10 kJ/mol. ", "forms": [{"form": "[Ta(C₄H₃O₆)(OH)₃]⁻", "spin": "singlet", "shape": "octahedral", "donors": {"carboxyl O of C₄H₃O₆": 2, "alcohol O of C₄H₃O₆": 1, "OH": 3}, "the_ligands'_movable_protons_are_on": {"alcohol O": 1}, "free_energy_kJ_per_mol": 0}, {"form": "[Ta(C₄H₄O₆)(OH)₄]⁻", "spin": "singlet", "shape": "octahedral", "donors": {"carboxyl O of C₄H₄O₆": 1, "alcohol O of C₄H₄O₆": 1, "OH": 4}, "the_ligands'_movable_protons_are_on": {"alcohol O": 1, "carboxyl O": 1}, "free_energy_kJ_per_mol": 19}]}, "its_clusters_with_outer_waters": [{"hydrogen_bonds_given_to_the_outer_waters": 3, "hydrogen_bonds_taken_from_them": 8, "ωB97M-V_charge_on_them_e": -0.17, "B3LYP-D4_bonds_to_the_centre_Å": {"alcohol O of C₄H₃O₆": [2.011], "carboxyl O of C₄H₃O₆": [2.16, 2.229], "OH": [1.888, 1.918, 1.922]}, "ωB97M-V_chemical_potential_less_that_with_no_outer_waters_kJ_per_mol": -9.6}], "the_first_cluster's_B3LYP-D4_atoms_Å": "Ta 0.000 0.000 0.000; O 1.960 0.184 -0.889; C 2.539 1.332 -0.823; O 3.584 1.616 -1.426; C 1.764 2.353 0.019; O 0.839 1.644 0.797; C 0.976 3.337 -0.876; O 1.845 4.248 -1.512; C 0.094 2.629 -1.915; O -0.396 1.483 -1.616; O -0.105 3.209 -2.993; H 2.461 2.930 0.646; H 0.284 3.867 -0.195; O 0.405 -1.135 1.454; O -1.826 0.352 0.486; O -0.197 -1.327 -1.370; H 1.428 4.509 -2.354; H 0.314 -0.917 2.435; H -2.506 0.892 -0.007; H 0.294 -1.381 -2.248; O 3.535 5.774 0.042; H 3.784 6.586 -0.423; H 2.865 5.344 -0.536; O -0.030 -0.431 3.954; H 0.360 0.475 3.915; H -0.993 -0.290 3.792; O 1.090 2.045 3.480; H 0.976 1.957 2.502; H 0.544 2.805 3.732; O 5.318 3.604 -0.387; H 4.692 2.947 -0.758; H 4.764 4.395 -0.214; O -2.641 -0.091 3.095; H -2.394 0.092 2.157; H -3.090 0.712 3.398; O 1.007 -1.466 -3.709; H 1.786 -0.867 -3.744; H 0.352 -1.049 -4.321; O -2.515 0.674 -3.222; H -2.686 -0.248 -2.917; H -1.709 0.943 -2.723; O -0.761 -0.097 -5.346; H -0.130 0.661 -5.386; H -1.444 0.189 -4.701; O 1.132 1.928 -5.200; H 1.865 1.440 -4.763; H 0.706 2.428 -4.475; O 3.118 0.394 -3.919; H 3.430 0.774 -3.068; H 3.918 0.176 -4.420; O -3.647 1.759 -0.896; H -4.553 1.456 -0.728; H -3.432 1.442 -1.804; O -2.759 -1.902 -2.208; H -1.862 -1.787 -1.813; H -3.364 -1.910 -1.451"}, {"species": "[Ta(C₄H₃O₆)(OH)₄]²⁻", "spin": "singlet", "coordination_number": 6, "shape": "distorted octahedral", "opposite_each_other": ["OH and OH", "OH and alcohol O of C₄H₃O₆", "OH and carboxyl O of C₄H₃O₆"], "bonds_to_the_centre": [{"donor": "alcohol O of C₄H₃O₆", "B3LYP-D4_lengths_Å": [1.982], "ωB97M-V_bond_orders": [0.77]}, {"donor": "carboxyl O of C₄H₃O₆", "B3LYP-D4_lengths_Å": [2.176], "ωB97M-V_bond_orders": [0.41]}, {"donor": "OH", "B3LYP-D4_lengths_Å": [1.95, 1.97, 1.985, 1.989], "ωB97M-V_bond_orders": [0.86, 0.82, 0.79, 0.77]}], "ωB97M-V_charges_e": {"Ta": 1.98, "C₄H₃O₆": -2.13, "OH, on average": -0.46}, "the_ligands'_movable_protons_are_on": {"alcohol O": 1}, "most_positive_proton": {"on": "O", "ωB97M-V_charge_e": 0.413, "B3LYP-D4_bond_length_Å": 0.969}, "ωB97M-V_levels_eV": {"highest filled": -9.618, "lowest empty": 0.846}, "ωB97M-V_dipole_D": 13.78, "ωB97M-V_SMD_solvation_energy_kJ_per_mol": -766.2, "CCSD_T1_diagnostic": 0.0181, "B3LYP-D4_zero_point_energy_kJ_per_mol": 342.5, "symmetry_number": 1, "searched": {"relaxations by the learned potential": 528, "constitutions ranked by DFT": 58, "forms that DFT began to relax": 18}, "other_forms": [{"form": "[TaO(C₄H₃O₆)(OH)₂]²⁻", "spin": "singlet", "shape": "octahedral", "donors": {"carboxyl O of C₄H₃O₆": 2, "alcohol O of C₄H₃O₆": 1, "O": 1, "OH": 2}, "the_ligands'_movable_protons_are_on": {"alcohol O": 1}, "free_energy_above_it_with_no_outer_waters_kJ_per_mol": {"ωB97M-V": -9.4, "PBE0-D3(BJ)": -8.2, "r²SCAN-D4": -3.6, "LC-ωPBE-D3(BJ)": -9.2}}], "B3LYP-D4_harmonic_wavenumbers_cm⁻¹": "41 50 65 74 84 103 122 150 162 166 192 210 215 220 241 258 264 302 311 334 365 384 491 497 509 519 532 543 549 594 608 614 636 645 660 707 808 856 912 913 929 998 1087 1144 1220 1257 1312 1342 1362 1366 1422 1616 1661 3046 3052 3517 3556 3813 3818 3840", "B3LYP-D4_atoms_Å": "Ta 0.000 0.000 0.000; O -0.005 1.377 1.685; C -1.124 1.628 2.279; O -1.263 2.421 3.215; C -2.315 0.831 1.715; O -1.839 -0.052 0.739; C -3.400 1.764 1.159; O -2.891 2.566 0.099; C -4.629 0.967 0.657; O -5.199 0.199 1.468; O -4.962 1.183 -0.541; H -2.763 0.275 2.557; H -3.743 2.409 1.987; O 0.770 -1.357 1.203; O -0.369 -1.334 -1.374; O 1.863 0.581 -0.363; O -0.496 1.579 -1.102; H -3.532 2.415 -0.629; H 2.012 1.467 -0.722; H 1.575 -1.329 1.737; H -1.340 1.992 -0.823; H -0.957 -1.159 -2.123", "forms_compared_with_outer_waters": {"about": "Each is from its own search, and as DFT left it. Their free energies are by ωB97M-V and the learned potential's vibrations, and are unsure by about 10 kJ/mol. ", "forms": [{"form": "[Ta(C₄H₃O₆)(OH)₄]²⁻", "spin": "singlet", "shape": "octahedral", "donors": {"carboxyl O of C₄H₃O₆": 1, "alcohol O of C₄H₃O₆": 1, "OH": 4}, "the_ligands'_movable_protons_are_on": {"alcohol O": 1}, "free_energy_kJ_per_mol": 0}, {"form": "[TaO(C₄H₃O₆)(OH)₂]²⁻", "spin": "singlet", "shape": "octahedral", "donors": {"carboxyl O of C₄H₃O₆": 2, "alcohol O of C₄H₃O₆": 1, "O": 1, "OH": 2}, "the_ligands'_movable_protons_are_on": {"alcohol O": 1}, "free_energy_kJ_per_mol": 0}]}, "its_clusters_with_outer_waters": [{"hydrogen_bonds_given_to_the_outer_waters": 3, "hydrogen_bonds_taken_from_them": 9, "ωB97M-V_charge_on_them_e": -0.44, "B3LYP-D4_bonds_to_the_centre_Å": {"alcohol O of C₄H₃O₆": [1.97], "carboxyl O of C₄H₃O₆": [2.197], "OH": [1.936, 1.946, 1.98, 2.053]}, "ωB97M-V_chemical_potential_less_that_with_no_outer_waters_kJ_per_mol": -9.2}], "the_first_cluster's_B3LYP-D4_atoms_Å": "Ta 0.000 0.000 0.000; O 0.248 1.496 1.590; C -0.792 1.861 2.260; O -0.780 2.719 3.150; C -2.076 1.116 1.860; O -1.750 0.164 0.889; C -3.163 2.074 1.346; O -2.701 2.810 0.220; C -4.416 1.261 0.952; O -5.006 0.610 1.845; O -4.734 1.308 -0.270; H -2.466 0.628 2.770; H -3.435 2.763 2.161; O 0.743 -1.322 1.203; O -0.631 -1.243 -1.358; O 1.838 0.429 -0.597; O -0.469 1.654 -1.123; H -3.337 2.578 -0.491; H 2.052 1.317 -0.934; H 1.616 -1.287 1.681; H -1.236 2.139 -0.752; H -0.949 -0.854 -2.209; O -1.419 0.443 -3.402; H -0.785 0.519 -4.130; H -1.073 1.043 -2.695; O -4.674 0.997 4.560; H -4.740 0.876 3.584; H -4.040 1.738 4.677; O 3.169 -1.021 2.355; H 3.112 -0.044 2.497; H 3.651 -1.100 1.500; O -1.329 -3.078 2.029; H -0.575 -2.487 1.817; H -1.900 -3.009 1.237; O -4.997 -1.254 -1.309; H -4.921 -0.340 -0.951; H -4.203 -1.733 -0.980; O 1.668 3.255 -1.300; H 0.802 2.758 -1.278; H 1.827 3.467 -2.231; O 2.829 1.722 2.589; H 3.279 2.176 1.840; H 1.887 1.707 2.309; O -2.766 -2.724 -0.435; H -2.790 -3.571 -0.907; H -1.992 -2.240 -0.814; O -2.875 3.135 4.868; H -2.128 2.980 4.240; H -2.464 3.146 5.746; O 3.897 3.067 0.378; H 3.121 3.145 -0.222; H 4.521 2.502 -0.102; O 4.102 -1.026 -0.272; H 3.294 -0.480 -0.451; H 4.848 -0.426 -0.419; O -7.186 -2.395 -0.113; H -6.400 -1.990 -0.559; H -7.645 -2.877 -0.816"}], "run_times": ["a search by a learned potential (OrbMol-v2, with a cheap continuum), with single points by B3LYP-D4 in C-PCM water in PySCF (26 atoms): 594 s on 16 vCPUs (AMD EPYC).", "relaxation of the likeliest forms by B3LYP-D4 in C-PCM water, in PySCF, 4 runs (25 to 26 atoms): 610 to 1,108 s each on 16 vCPUs (AMD EPYC).", "a search by a learned potential (OrbMol-v2, with a cheap continuum), with single points and forces by B3LYP-D4 in C-PCM water in PySCF, 3 runs (28 to 29 atoms): 603 to 765 s each on 16 vCPUs (AMD EPYC, Intel Xeon).", "relaxation of the likeliest forms by B3LYP-D4 in C-PCM water, in PySCF, 4 runs (23 atoms): 257 to 1,357 s each on 8 vCPUs (AMD EPYC, Intel Xeon).", "a search by a learned potential (OrbMol-v2, with a cheap continuum and a closed-shell stand-in for the centre), with single points by B3LYP-D4 in C-PCM water in PySCF (26 atoms): 378 s on 16 vCPUs (AMD EPYC).", "a search by a learned potential (OrbMol-v2, with a cheap continuum and a closed-shell stand-in for the centre), with single points and forces by B3LYP-D4 in C-PCM water in PySCF, 3 runs (26 to 29 atoms): 645 to 969 s each on 16 vCPUs (AMD EPYC, Intel Xeon).", "a search by a learned potential (OrbMol-v2, with a cheap continuum), with single points by B3LYP-D4 in C-PCM water in PySCF (3 atoms): 18 s on 8 vCPUs (AMD EPYC).", "relaxation of the likeliest forms by B3LYP-D4 in C-PCM water, in PySCF (3 atoms): 17 s on 4 vCPUs (AMD EPYC).", "vibrations by B3LYP-D4 in C-PCM water, in PySCF (3 atoms): 5 s on 4 vCPUs (AMD EPYC).", "def2-TZVPD single points in PySCF, in four functionals in SMD water, and in ωB97M-V also in C-PCM and a vacuum, 8 runs (3 to 20 atoms): 11 to 1,024 s each on 4 vCPUs (AMD EPYC).", "def2-TZVPD single points in PySCF, in four functionals in SMD water, and in ωB97M-V also in C-PCM and a vacuum, 12 runs (22 to 25 atoms): 557 to 850 s each on 8 vCPUs (AMD EPYC).", "vibrations by B3LYP-D4 in C-PCM water, in PySCF, 5 runs (19 to 23 atoms): 527 to 960 s each on 16 vCPUs (AMD EPYC).", "a search for forms with more bound waters by a learned potential (OrbMol-v2, with a cheap continuum), with single points by B3LYP-D4 in C-PCM water in PySCF, 2 runs (25 to 26 atoms): 96 to 129 s each on 8 vCPUs (AMD EPYC).", "a search of outer waters by a learned potential (OrbMol-v2, with a cheap continuum), 4 runs (55 to 59 atoms): 641 to 1,701 s each on 32 vCPUs (AMD EPYC, Intel Xeon).", "relaxation with outer waters by B3LYP-D4 in C-PCM water, in PySCF, 4 runs (55 to 56 atoms): 764 to 2,234 s each on 16 vCPUs (AMD EPYC, Intel Xeon).", "a search of outer waters by a learned potential (OrbMol-v2, with a cheap continuum), with a closed-shell stand-in for the centre, 4 runs (55 to 59 atoms): 1,138 to 1,882 s each on 32 vCPUs (AMD EPYC, Intel Xeon).", "def2-TZVPD single points in PySCF, in three functionals in SMD water, 4 runs (55 to 59 atoms): 848 to 1,271 s each on 32 vCPUs (AMD EPYC, Intel Xeon).", "relaxation with outer waters by B3LYP-D4 in C-PCM water, in PySCF, 4 runs (58 to 59 atoms): 831 to 1,527 s each on 32 vCPUs (AMD EPYC).", "vibrations with outer waters by B3LYP-D4 in C-PCM water, in PySCF, 6 runs (56 to 58 atoms): 1,888 to 2,593 s each on 32 vCPUs (AMD EPYC, Intel Xeon)."]}